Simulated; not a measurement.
{"formula": "Sr3Ce2UN6", "space_group": "C2/m", "property": "plasma frequency and Fermi velocity", "method": {"name": "r²SCAN", "program": "The DFT code and BoltzTraP2 26.3.1", "known_error": "In our tests on 28 metals, its plasma frequencies missed the measured ones by 13% in the median and were mostly too high, most of all in the magnets Fe and FeSn, at 1.7 and 2.6 times the measured."}, "notes": ["BoltzTraP2 interpolated the bands from 848 irreducible k-points. The sums over the Fermi surface are at 300 K, without spin–orbit coupling. The plasma frequency is Drude's, unscreened. All electrons are taken to have one mean free path λ, which isn't calculated. Correlations that make electrons heavier are left out.", "In reality an actinide's 5f bands are much changed by spin–orbit coupling and by correlation, which are left out, so these figures are only a rough guide wherever those bands reach the Fermi level.", "These are the figures of the magnetic order that is given, and can change much with that order.", "Where Ce's 4f states lie at the Fermi level, their correlation can make the real velocity and plasma frequency far lower.", "The remaining notes are on the crystal's structure and ground state.", "r²SCAN leaves the 4f electron of trivalent Ce at the Fermi level, which can make an insulator a metal. A partly filled 4f shell has several states in r²SCAN, and a calculation can end in one that is up to 0.1 eV per atom above the lowest.", "A partly filled 5f shell has several states in r²SCAN, and a calculation can end in one that is up to 0.1 eV per atom above the lowest, with another gap and another ranking of the magnetic orders. In our tests, r²SCAN's volumes for metals with moments on uranium ran from 4% too small to 7% too large. In our tests against measurement, r²SCAN bound U₂N₃ too strongly, by 0.12 to 0.15 eV per atom, though it had UN's formation energy right.", "DFT can miss strong correlation in the 5f bands of uranium, so the real states at the Fermi level may be quite different.", "r²SCAN can give a metal moments that are too large, or that the real one lacks, and can choose the wrong order."], "caution": "The crystal's structure or ground state is in some doubt; see the notes after the results.", "structure": {"cell": {"a": 6.281, "b": 10.88, "c": 6.34, "beta": 109.3}, "sites": [["Sr", "2a", 0, 0, 0], ["Sr", "4g", 0, 0.3345, 0], ["Ce", "4h", 0, 0.1667, 0.5], ["U", "2d", 0, 0.5, 0.5], ["N", "4i", 0.2559, 0, 0.7043], ["N", "8j", 0.2245, 0.344, 0.7054]], "relaxed_in": "r²SCAN", "starting_structure": "a calculated one from the Alexandria database"}, "values": {"plasma_frequency_eV": 0.55, "rms_fermi_velocity_1e5_m_per_s": 0.52, "resistivity_times_mean_free_path_1e-16_ohm_m2": 95.2, "lowest_plasma_frequency_eV": 0.52, "highest_plasma_frequency_eV": 0.58, "resistivity_times_mean_free_path_along_best_axis_1e-16_ohm_m2": 88.0, "resistivity_times_mean_free_path_along_worst_axis_1e-16_ohm_m2": 99.7, "spin_polarisation_of_current_percent": 91}, "ground_state": {"method": "r²SCAN", "program": "dft", "energy_above_hull_meV_per_atom": 0, "magnetic_order": "ferrimagnetic", "kind_of_order_is_decided_in_this_method": false}, "notes_on_the_results": {"notes": ["The plasma frequency is 0.58 eV at 4° from a, 0.54 at 4° from the normal to the ab plane and 0.52 along b, with a root mean square of 0.55.", "The resistivity times λ is 88.0 × 10⁻¹⁶ Ω m² along [10−1], 99.0 along [101] and 99.7 along b, with a harmonic mean of 95.2.", "The mean plasma frequency is 0.53 eV for the spin of the positive moments and 0.12 eV for the spin of the negative moments, which add in squares. In these sums the two spins have 0.73 and 0.00 states per eV and atom. With one relaxation time, the current's spin polarisation is 91%, in favour of the spin of the positive moments.", "The remaining notes are on the crystal's structure and ground state.", "The ground state's moments on uranium are the spins alone, without the orbital moments that spin–orbit coupling brings. The real moments on uranium, and their order, may be quite different, and in many such metals they vanish.", "The magnetic order is undecided, since the lowest states are too close to rank with confidence."]}, "run_times": {"this_property": ["r²SCAN single point with band energies, 5 runs (12 atoms, 8×8×8 k-mesh, spin-polarised): from 28 s (bands at 286 k-points) to 1.9 min (bands at 320 k-points) on 16 vCPUs, summing to 4.3 min.", "BoltzTraP2, band interpolation and Boltzmann transport, 3 runs (12 atoms, 6 bands): from 3 s (125 irreducible k-points) to 6 s (848 irreducible k-points) on 4 vCPUs (Intel Xeon), summing to 12 s.", "Together these used 69 vCPU-minutes."]}}